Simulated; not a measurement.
{"formula": "NaUP3O11", "space_group": "P2_1/c", "property": "electric field gradients and quadrupole couplings", "method": {"name": "r²SCAN", "program": "dft", "known_error": "In our tests on 74 crystals, 83 quadrupole couplings of various elements lay typically 10% from the measured ones, and within 25% four times in five, though small ones can be far off."}, "notes": ["The gradients are for atoms at rest. Vzz is the tensor's principal value of largest size. A coupling is the size of eQVzz/h, for the isotope's tabulated quadrupole moment Q (Stone, IAEA, INDC(NDS)-0833, 2021). A site's number counts its element's sites in the structure's order. The gradients are calculated with harder PAW data than usual, which can change the gradients at elements other than U by about a tenth.", "Spin–orbit coupling is left out, which can move the gradients at and beside U. In our tests it moved some heavy elements' by next to nothing, and Bi's in Bi₂Se₃ by over half.", "The remaining notes are on the crystal's structure and ground state.", "Where empty 5f levels set the gap, that in r²SCAN can be far narrower than a hybrid functional's, and we haven't tested it against measurement.", "With spin–orbit coupling a gap in r²SCAN is usually too narrow, so it needn't be nearer the real one than the gap without."], "caution": "Some of these results are doubtful; see the notes after them.", "values": {"sites": {"Na": {"Vzz_1e21_V_per_m2": -0.72, "asymmetry": 0.64, "isotope": "23Na", "quadrupole_coupling_size_MHz": 1.82, "highest_NQR_line_MHz": 0.971}, "U": {"Vzz_1e21_V_per_m2": 98.4, "asymmetry": 0.08, "Vzz_axis": "towards a neighbouring O"}, "P1": {"Vzz_1e21_V_per_m2": -8.42, "asymmetry": 0.6}, "P2": {"Vzz_1e21_V_per_m2": -7.0, "asymmetry": 0.59}, "P3": {"Vzz_1e21_V_per_m2": -6.81, "asymmetry": 0.53}, "O1": {"Vzz_1e21_V_per_m2": 8.94, "asymmetry": 0.18, "isotope": "17O", "quadrupole_coupling_size_MHz": 5.53, "highest_NQR_line_MHz": 1.65}, "O2": {"Vzz_1e21_V_per_m2": 7.59, "asymmetry": 0.14, "isotope": "17O", "quadrupole_coupling_size_MHz": 4.7, "highest_NQR_line_MHz": 1.4}, "O3": {"Vzz_1e21_V_per_m2": 13.3, "asymmetry": 0.51, "isotope": "17O", "quadrupole_coupling_size_MHz": 8.21, "highest_NQR_line_MHz": 2.36}, "O4": {"Vzz_1e21_V_per_m2": 8.7, "asymmetry": 0.17, "isotope": "17O", "quadrupole_coupling_size_MHz": 5.38, "highest_NQR_line_MHz": 1.61}, "O5": {"Vzz_1e21_V_per_m2": 13.1, "asymmetry": 0.4, "isotope": "17O", "quadrupole_coupling_size_MHz": 8.14, "highest_NQR_line_MHz": 2.37}, "O6": {"Vzz_1e21_V_per_m2": 14.1, "asymmetry": 0.33, "isotope": "17O", "quadrupole_coupling_size_MHz": 8.72, "highest_NQR_line_MHz": 2.56}, "O7": {"Vzz_1e21_V_per_m2": 8.86, "asymmetry": 0.19, "isotope": "17O", "quadrupole_coupling_size_MHz": 5.48, "highest_NQR_line_MHz": 1.63}, "O8": {"Vzz_1e21_V_per_m2": 0.46, "asymmetry": 0.75, "isotope": "17O", "quadrupole_coupling_size_MHz": 0.285, "highest_NQR_line_MHz": 0.078}, "O9": {"Vzz_1e21_V_per_m2": 8.85, "asymmetry": 0.11, "isotope": "17O", "quadrupole_coupling_size_MHz": 5.48, "highest_NQR_line_MHz": 1.64}, "O10": {"Vzz_1e21_V_per_m2": -0.83, "asymmetry": 0.92, "isotope": "17O", "quadrupole_coupling_size_MHz": 0.516, "highest_NQR_line_MHz": 0.138}, "O11": {"Vzz_1e21_V_per_m2": 9.36, "asymmetry": 0.08, "isotope": "17O", "quadrupole_coupling_size_MHz": 5.79, "highest_NQR_line_MHz": 1.74}}}, "structure": {"cell": {"a": 7.068, "b": 13.495, "c": 9.758, "beta": 105.23}, "sites": [["Na", "4e", 0.2506, 0.0208, 0.0662], ["U", "4e", 0.3803, 0.152, 0.7538], ["P", "4e", 0.0234, 0.6678, 0.3077], ["P", "4e", 0.1594, 0.6281, 0.841], ["P", "4e", 0.3109, 0.6141, 0.1542], ["O", "4e", 0.0494, 0.0956, 0.705], ["O", "4e", 0.0478, 0.587, 0.4124], ["O", "4e", 0.0965, 0.6352, 0.1718], ["O", "4e", 0.1763, 0.2103, 0.2512], ["O", "4e", 0.1725, 0.7439, 0.8752], ["O", "4e", 0.2615, 0.5815, 0.9921], ["O", "4e", 0.2851, 0.6029, 0.7442], ["O", "4e", 0.3493, 0.1703, 0.5705], ["O", "4e", 0.4021, 0.5265, 0.2397], ["O", "4e", 0.4178, 0.1228, 0.9382], ["O", "4e", 0.4225, 0.7085, 0.1784]], "relaxed_in": "r²SCAN", "starting_structure": "a calculated one from the Materials Project"}, "ground_state": {"method": "r²SCAN", "program": "dft", "energy_above_hull_meV_per_atom": 0, "magnetic_order": "none"}, "notes_on_the_results": {"notes": ["Among the atoms of U, Vzz lies along 2 different directions.", "Where the asymmetry is near 1, Vzz's sign and axis say little.", "The remaining notes are on the crystal's structure and ground state.", "The ground state's band edges weren't searched for again with spin–orbit coupling, so its gap with that may be too wide."]}, "run_times": {"this_property": ["r²SCAN single point with electric field gradients (64 atoms, 48 k-points, 800 eV cutoff): 3.6 min on 16 vCPUs (Intel Xeon)."]}}